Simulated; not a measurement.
{"material": "amorphous SiO₂/largely crystalline HfO₂ with an oxide layer of 50% La and 50% Sm", "family": "dipole layers between amorphous silica and largely crystalline hafnia", "design": {"dopant": "La", "codopant": "Sm", "share": 50}, "added_cations_1e14_per_cm2": {"La": 3.63, "Sm": 3.63}, "method": "Learned potentials made this structure. NEP89 quenched the two films, and PET-MAD relaxed them, and then, with every mass set to 25 u, melted the middle of the stack at 5000 K, held it at 3200 K for 4.5 ps, cooled it to 1400 K in 9 ps and then to 100 K, and relaxed it. r²SCAN in our DFT code at 500 eV (PAW, Γ point, dipole correction) then relaxed it for up to 12 steps, towards 0.12 eV/Å. Atoms tagged 0 stayed where the potentials put them, and those tagged 2 moved as one body. The undoped stacks' and crystalline oxides' values were calculated beforehand in our DFT code, with the same PAW files. A threshold shift is the vacuum step of a blank, which is the same stack with a layer of HfO₂, less this stack's. The learned potential is poor for open 4f shells, so it melted Y in place of Sm, and only the DFT relaxation tells the two apart. There Sm is trivalent, with its 4f electrons held in the core, so their levels are left out of the gap.", "check_against_measurements": "This method missed its check: for six elements, differences between mean shifts were 0.32 V off, where 0.25 was allowed and predicting no change gives 0.44. That supports a large change's direction, and not its size. The other quantities are unchecked. No measured shift was compared for Sm.", "limits": "There is no silicon channel, gate metal or fixed charge, and the layer was put at the interface by hand. The potentials have no explicit long-range electrostatics. PET-MAD's energies favour large dipoles more than r²SCAN's do, so it probably exaggerates differences between layers. The slab's free faces can set its gap. The melt's height is fixed by an assumed volume for each oxide, which the added thickness mostly repeats.", "note": "This is one small glass. Its step scatters from glass to glass by 0.6 to 1.2 V, depending on the layer, so only the mean of many is a prediction. A state's shares are as our DFT code divides it among the atoms, and another division would give other shares.", "caution": "Some of these results are doubtful; see the notes after them.", "zero_of_the_shifts": "The blank only adds HfO₂ to HfO₂, which should shift nothing, yet its vacuum step lies 0.26 ± 0.05 V from that of the stack with no layer, for an unknown cause. So the zero of these shifts is unsure by about that much, and those from the blank were mostly more negative than the measured ones.", "threshold_shift_of_all_cells_V": {"mean": -0.546, "standard_error": 0.072, "cells": 128, "mean_from_the_stack_with_no_layer": -0.282}, "r2SCAN": {"vacuum_step_hafnia_less_silica_eV": -0.723, "slab_gap_eV": 4.115, "highest_filled_state_shares": {"Si": 0.0, "O": 0.93, "Hf": 0.02, "Sm": 0.02, "La": 0.03}, "lowest_empty_state_shares": {"Si": 0.0, "O": 0.4, "Hf": 0.59, "Sm": 0.0, "La": 0.01}, "threshold_shift_V": -1.252, "largest_force_left_eV_per_angstrom": 0.074, "dopants": {"La": {"effective_coordination_number": 5.23, "oxygen_bond_angstrom": 2.397, "share_of_its_oxygens_on_Si": 0.4, "share_of_its_oxygens_on_Hf": 0.64}, "Sm": {"effective_coordination_number": 5.99, "oxygen_bond_angstrom": 2.366, "share_of_its_oxygens_on_Si": 0.36, "share_of_its_oxygens_on_Hf": 0.73}}, "Si_O_Si_bridges": 41, "oxygens_on_one_Si": 14, "O_O_bonds": 0}, "structure_from_the_learned_potentials": {"cell_angstrom": [10.5, 10.5, 30.0], "elements": "Si Si O O O Si O Si Si O O Si O O Si O O O O O O Si O O Si Si Si Si O O O Si O O O O Si O Si O O O O O Si O O O Si O O Si O Si O O Si O O O Si O Si O O O O O Si O Si O O O O Hf O Hf O Hf O O Hf O Hf Hf O O Hf O O O Hf O Hf O Hf O O O Hf O Hf O Hf Hf O Hf O O O O O O O O O O O O Hf O O O O Hf Hf O O Hf O O O Hf Hf Hf O Hf O O Hf O O O O Sm O O Sm O O O O O Sm La O La La O O La O Sm", "tags": "01101100010001111011011010111101100111011111110010010011101000001100010021211111222212222112121221111122111221211121212122121212122221222111221111111111111111111111", "positions_angstrom": [[5.265, 9.789, 6.496], [7.648, 5.714, 9.611], [0.16, 2.855, 13.593], [4.364, 3.748, 6.901], [8.734, 5.102, 10.708], [1.483, 3.324, 12.756], [2.082, 4.79, 7.552], [4.171, 7.804, 8.51], [0.012, 1.104, 7.223], [3.87, 10.022, 12.089], [4.382, 6.175, 8.229], [0.307, 8.926, 6.232], [2.952, 1.602, 7.706], [7.539, 1.671, 12.376], [9.086, 9.115, 11.426], [10.366, 5.181, 14.841], [5.903, 3.392, 11.317], [5.263, 8.869, 7.874], [9.753, 2.676, 11.029], [9.212, 0.17, 11.013], [6.665, 4.502, 9.022], [3.861, 8.371, 11.642], [1.799, 2.932, 9.441], [0.81, 10.486, 6.335], [8.553, 1.617, 11.067], [8.231, 9.89, 6.468], [7.555, 0.535, 17.215], [6.775, 7.433, 12.041], [6.847, 10.149, 18.445], [1.316, 10.331, 12.52], [0.596, 0.721, 8.721], [6.518, 2.951, 12.755], [8.803, 3.35, 15.656], [3.448, 6.298, 5.86], [4.139, 8.991, 5.57], [5.26, 7.958, 12.393], [0.503, 9.648, 13.759], [7.623, 2.056, 9.815], [2.056, 1.378, 9.039], [2.596, 7.586, 12.12], [9.388, 8.229, 10.087], [1.428, 8.698, 14.692], [6.763, 6.674, 10.59], [7.255, 3.982, 13.704], [10.096, 4.206, 10.623], [2.432, 2.072, 12.217], [1.498, 8.148, 5.441], [10.365, 4.466, 9.028], [10.308, 3.573, 15.045], [6.758, 9.815, 5.81], [2.825, 8.132, 7.651], [6.377, 3.094, 9.773], [8.307, 6.558, 8.321], [2.994, 7.885, 6.044], [4.093, 8.178, 10.054], [2.674, 0.486, 10.192], [2.558, 0.502, 11.809], [8.932, 0.849, 6.86], [8.674, 7.111, 16.669], [9.318, 9.075, 5.542], [3.603, 5.219, 7.121], [0.397, 2.699, 7.113], [4.455, 2.186, 7.508], [5.073, 0.924, 6.671], [5.508, 2.263, 13.868], [0.877, 4.446, 11.645], [5.297, 2.321, 8.907], [10.45, 8.149, 7.65], [1.056, 3.74, 8.221], [7.42, 6.813, 13.334], [9.045, 8.014, 8.479], [8.076, 9.159, 7.902], [2.04, 5.628, 24.5], [0.709, 9.82, 18.465], [9.036, 5.628, 24.496], [6.781, 2.954, 15.586], [10.499, 4.47, 18.776], [3.873, 5.406, 20.324], [4.899, 5.453, 18.551], [7.289, 0.44, 20.466], [9.029, 2.818, 24.556], [2.035, 0.377, 24.506], [0.287, 1.669, 24.134], [0.291, 0.416, 22.55], [8.973, 3.155, 19.065], [9.042, 9.506, 23.036], [9.041, 0.379, 24.508], [0.286, 3.142, 22.747], [3.788, 6.917, 24.132], [2.327, 0.797, 16.655], [6.223, 4.784, 16.153], [5.537, 8.067, 24.559], [7.381, 5.744, 20.441], [5.533, 0.377, 24.492], [2.199, 8.457, 19.181], [7.296, 0.41, 22.55], [2.039, 4.255, 23.028], [9.043, 6.821, 20.547], [2.02, 4.77, 20.819], [7.584, 2.138, 17.696], [5.622, 3.457, 18.486], [5.636, 9.762, 20.831], [9.033, 4.253, 23.03], [7.274, 5.664, 22.55], [0.145, 5.631, 20.452], [5.357, 8.553, 18.916], [3.083, 4.369, 16.644], [5.531, 4.257, 23.032], [2.04, 2.819, 24.557], [1.654, 1.882, 20.138], [2.038, 8.07, 24.558], [2.71, 7.351, 17.481], [1.887, 9.696, 20.853], [8.953, 1.698, 20.402], [7.292, 8.388, 22.747], [3.736, 7.031, 15.009], [5.533, 5.625, 24.51], [8.997, 9.736, 20.761], [3.776, 0.408, 22.545], [8.99, 10.336, 17.149], [5.538, 9.499, 23.029], [5.53, 2.818, 24.557], [3.85, 7.425, 20.0], [3.789, 8.384, 22.739], [0.764, 7.14, 19.38], [3.783, 1.668, 24.126], [0.351, 0.71, 16.684], [3.785, 3.132, 22.731], [5.606, 4.65, 20.959], [7.287, 6.917, 24.134], [0.291, 8.388, 22.737], [0.292, 5.665, 22.545], [7.28, 3.138, 22.737], [0.257, 0.496, 20.212], [0.291, 6.921, 24.128], [2.039, 9.505, 23.03], [3.792, 5.661, 22.548], [4.182, 6.082, 16.701], [6.048, 1.971, 19.895], [6.828, 7.373, 19.487], [7.283, 1.671, 24.128], [9.043, 8.067, 24.56], [6.95, 0.708, 15.72], [9.004, 4.311, 20.9], [10.378, 0.24, 14.758], [3.298, 9.13, 16.145], [0.839, 2.79, 16.064], [4.163, 0.123, 14.842], [3.344, 2.386, 15.39], [7.421, 4.461, 18.856], [5.238, 8.033, 17.027], [5.105, 2.486, 16.78], [7.505, 8.909, 11.794], [3.768, 3.356, 19.329], [8.133, 5.825, 15.133], [5.924, 10.274, 13.778], [10.405, 1.852, 18.309], [1.857, 6.424, 13.934], [9.076, 8.164, 18.466], [9.908, 8.794, 12.804], [3.709, 9.781, 18.568], [3.78, 1.059, 20.283], [2.507, 4.029, 13.773], [1.754, 3.312, 18.269]]}, "structure_after_r2SCAN": {"cell_angstrom": [10.5, 10.5, 30.0], "elements": "Si Si O O O Si O Si Si O O Si O O Si O O O O O O Si O O Si Si Si Si O O O Si O O O O Si O Si O O O O O Si O O O Si O O Si O Si O O Si O O O Si O Si O O O O O Si O Si O O O O Hf O Hf O Hf O O Hf O Hf Hf O O Hf O O O Hf O Hf O Hf O O O Hf O Hf O Hf Hf O Hf O O O O O O O O O O O O Hf O O O O Hf Hf O O Hf O O O Hf Hf Hf O Hf O O Hf O O O O Sm O O Sm O O O O O Sm La O La La O O La O Sm", "tags": "01101100010001111011011010111101100111011111110010010011101000001100010021211111222212222112121221111122111221211121212122121212122221222111221111111111111111111111", "positions_angstrom": [[5.265, 9.789, 6.496], [7.632, 5.72, 9.593], [0.158, 2.806, 13.494], [4.364, 3.748, 6.901], [8.713, 5.121, 10.697], [1.474, 3.325, 12.683], [2.082, 4.79, 7.552], [4.171, 7.804, 8.51], [0.012, 1.104, 7.223], [3.848, 9.996, 12.043], [4.382, 6.175, 8.229], [0.307, 8.926, 6.232], [2.952, 1.602, 7.706], [7.529, 1.643, 12.31], [9.036, 9.122, 11.373], [10.334, 5.097, 14.766], [5.888, 3.375, 11.277], [5.263, 8.869, 7.874], [9.739, 2.676, 10.984], [9.197, 0.163, 10.93], [6.665, 4.502, 9.022], [3.818, 8.358, 11.622], [1.806, 2.932, 9.435], [0.81, 10.486, 6.335], [8.546, 1.609, 11.011], [8.231, 9.89, 6.468], [7.488, 0.463, 17.132], [6.731, 7.445, 11.969], [6.769, 10.085, 18.348], [1.288, 10.327, 12.504], [0.596, 0.721, 8.721], [6.504, 2.917, 12.7], [8.777, 3.226, 15.565], [3.448, 6.298, 5.86], [4.139, 8.991, 5.57], [5.22, 7.938, 12.364], [0.422, 9.643, 13.71], [7.632, 2.059, 9.755], [2.056, 1.378, 9.039], [2.529, 7.597, 12.063], [9.382, 8.208, 10.074], [1.31, 8.67, 14.644], [6.714, 6.686, 10.525], [7.242, 3.94, 13.643], [10.064, 4.215, 10.607], [2.443, 2.055, 12.212], [1.498, 8.148, 5.441], [10.365, 4.466, 9.028], [10.266, 3.489, 14.95], [6.758, 9.815, 5.81], [2.825, 8.132, 7.651], [6.386, 3.093, 9.748], [8.307, 6.558, 8.321], [2.994, 7.885, 6.044], [4.084, 8.175, 10.041], [2.662, 0.478, 10.185], [2.542, 0.48, 11.799], [8.932, 0.849, 6.86], [8.627, 7.194, 16.59], [9.318, 9.075, 5.542], [3.603, 5.219, 7.121], [0.397, 2.699, 7.113], [4.455, 2.186, 7.508], [5.073, 0.924, 6.671], [5.486, 2.228, 13.785], [0.853, 4.459, 11.601], [5.297, 2.321, 8.907], [10.45, 8.149, 7.65], [1.056, 3.74, 8.221], [7.417, 6.828, 13.232], [9.045, 8.014, 8.479], [8.076, 9.159, 7.902], [1.937, 5.553, 24.382], [0.647, 9.765, 18.369], [8.932, 5.553, 24.379], [6.747, 2.872, 15.51], [10.335, 4.458, 18.642], [3.789, 5.341, 20.225], [4.819, 5.403, 18.465], [7.207, 0.391, 20.368], [8.926, 2.743, 24.438], [1.931, 0.302, 24.388], [0.183, 1.594, 24.016], [0.187, 0.341, 22.433], [8.874, 3.093, 18.959], [8.939, 9.432, 22.919], [8.937, 0.304, 24.39], [0.183, 3.067, 22.63], [3.684, 6.842, 24.015], [2.255, 0.734, 16.578], [6.166, 4.678, 16.114], [5.434, 7.992, 24.442], [7.28, 5.667, 20.332], [5.43, 0.302, 24.375], [2.125, 8.375, 19.091], [7.192, 0.335, 22.432], [1.935, 4.18, 22.911], [8.941, 6.741, 20.471], [1.918, 4.7, 20.656], [7.518, 2.071, 17.584], [5.542, 3.406, 18.365], [5.543, 9.703, 20.716], [8.93, 4.178, 22.913], [7.17, 5.589, 22.432], [0.039, 5.571, 20.339], [5.287, 8.485, 18.854], [3.056, 4.336, 16.537], [5.427, 4.182, 22.915], [1.937, 2.745, 24.439], [1.567, 1.811, 20.081], [1.934, 7.995, 24.441], [2.644, 7.239, 17.423], [1.797, 9.618, 20.754], [8.874, 1.625, 20.292], [7.189, 8.313, 22.63], [3.671, 6.962, 14.909], [5.43, 5.55, 24.393], [8.906, 9.672, 20.651], [3.672, 0.333, 22.427], [8.931, 10.29, 17.085], [5.435, 9.424, 22.912], [5.427, 2.743, 24.439], [3.77, 7.364, 19.926], [3.685, 8.309, 22.622], [0.664, 7.1, 19.311], [3.679, 1.593, 24.008], [0.281, 0.654, 16.621], [3.681, 3.057, 22.614], [5.517, 4.582, 20.85], [7.184, 6.842, 24.017], [0.187, 8.313, 22.62], [0.189, 5.59, 22.428], [7.177, 3.063, 22.62], [0.182, 0.431, 20.125], [0.187, 6.846, 24.01], [1.936, 9.431, 22.913], [3.689, 5.586, 22.431], [4.143, 6.033, 16.61], [5.994, 1.911, 19.78], [6.75, 7.305, 19.399], [7.18, 1.596, 24.011], [8.939, 7.992, 24.442], [6.893, 0.62, 15.634], [8.904, 4.23, 20.788], [10.267, 0.237, 14.68], [3.246, 9.107, 16.07], [0.804, 2.723, 15.958], [4.124, 0.097, 14.669], [3.289, 2.327, 15.233], [7.334, 4.404, 18.736], [5.187, 7.958, 16.958], [5.058, 2.387, 16.686], [7.443, 8.931, 11.698], [3.727, 3.286, 19.255], [8.092, 5.807, 15.098], [5.929, 10.234, 13.677], [10.328, 1.811, 18.209], [1.778, 6.399, 13.87], [9.015, 8.143, 18.442], [9.848, 8.799, 12.742], [3.63, 9.702, 18.477], [3.704, 0.982, 20.165], [2.48, 4.073, 13.671], [1.688, 3.31, 18.179]]}, "notes_on_the_results": {"known_limit": "Where our DFT code holds a lanthanide's 4f shell in the core, it uses pslibrary's PAW files with an added f projector. That projector was set by agreement with VASP, so a repeat in VASP isn't wholly independent. "}, "run_times": ["melt and quench of 2 cells with the learned potential PET-MAD, 64 runs (164 atoms): 2,513 to 6,662 s each on 4 vCPUs (AMD EPYC, Intel Xeon).", "r²SCAN relaxation in our DFT code, 128 runs (164 atoms): 166 to 1,082 s each on 16 vCPUs (AMD EPYC, Intel Xeon).", "HSE06 single point in our DFT code, 4 runs (164 atoms): 564 to 1,004 s each on 16 vCPUs (AMD EPYC, Intel Xeon)."]}